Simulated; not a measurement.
{"formula": "Li2PtF6", "space_group": "P4_2/mnm", "property": "refractive index and optical absorption", "method": {"name": "r²SCAN by independent particles, moved to HSE06's gap, without excitons, local fields, phonons or spin–orbit coupling", "program": "dft", "known_error": "In our tests on 54 crystals with direct gaps over 1.2 eV, it missed the refractive index measured below the gap by 3% on average, while Abbe numbers were about a quarter too high, and absorption near the edge was often only half the measured."}, "notes": ["If p, d or f levels of Pt form a band edge, spin–orbit coupling mixes them, which can brighten a weak or forbidden transition, though not one that parity forbids.", "If this gap lies between the filled and the empty d levels of Pt, excitations within that shell can absorb light far below it.", "The onsets share the error of HSE06's gap. We have no test on such crystals, and in our tests on nine compounds of Pd, Pt or Ir without moments, none an oxide, fluoride or chloride, HSE06 missed the measured gap by 0.3 eV on average, either way.", "The remaining notes are on the crystal's structure and ground state.", "In our tests on compounds of Rh, Ir, Pd, Pt or Au with oxygen or a halogen, the gap in r²SCAN was typically 30 to 50% narrower than HSE06's, which may itself be too wide.", "With spin–orbit coupling a gap in r²SCAN is usually too narrow, so it needn't be nearer the real one than the gap without."], "caution": "Some of these results are doubtful; see the notes after them.", "values": {"refractive_index_at_long_wavelengths": 1.64, "electronic_permittivity": 2.68, "refractive_index_at_589_nm": 1.66, "refractive_index_at_589_nm_by_polarisation": {"across c": 1.63, "along c": 1.7}, "birefringence_at_long_wavelengths": 0.061, "birefringence_at_589_nm": 0.066, "abbe_number": 46, "onset_of_direct_absorption_at_1_per_μm_eV": 5.01, "onset_above_band_gap_eV": 0.21, "onset_of_direct_absorption_at_10_per_μm_eV": 5.27, "direct_absorption_at_589_nm_per_μm": 0, "efficiency_of_an_ideal_solar_cell_0.5_μm_thick_by_direct_absorption_percent": 0.0}, "measured": ["Measured: refractive index 1.566 (single crystal, least principal value).", "Measured: refractive index 1.61 (single crystal, middle principal value)."], "structure": {"cell": {"a": 4.625, "c": 9.115}, "sites": [["Li", "4e", 0, 0, 0.3366], ["Pt", "2a", 0, 0, 0], ["F", "4f", 0.2973, 0.2973, 0], ["F", "8j", 0.3063, 0.3063, 0.3379]], "relaxed_in": "r²SCAN", "starting_structure": "a measured one from the Crystallography Open Database"}, "ground_state": {"method": "r²SCAN", "program": "dft", "energy_above_hull_meV_per_atom": 0, "magnetic_order": "none"}, "notes_on_the_results": {"notes": ["Every transition is moved up by 1.72 eV, which makes the least direct gap 4.83 eV, as in HSE06. The band gap in HSE06 is 4.80 eV, and without phonons nothing is absorbed between the two.", "The transition across r²SCAN's least direct gap, at M, is forbidden or nearly so: its Kane energy 2|p|²/m is under 0.01 eV. The first transition at that point whose mean Kane energy is 1 eV or more lies 2.77 eV higher.", "The polarisations' onsets lie close together: their spread, from where one reaches 1 per μm to where all do, is 0.08 eV.", "Up to 12 eV, the mean ε₂, smoothed, has peaks of 0.64 at 5.3 eV, 4.4 at 7.9 eV and 9.0 at 8.9 eV.", "Spin–orbit coupling, which is left out, narrows the least direct gap by 0.14 eV, and may move the onsets by as much."]}, "run_times": {"this_property": ["HSE06 single point with band energies (18 atoms, 32 k-points, bands at 1 k-point): 16 s on 16 vCPUs (AMD EPYC).", "r²SCAN single point with independent-particle optics, 2 runs (18 atoms, 100 k-points): 9 s (1 k-point for the optics, 37 empty bands) and 3.5 min (57 empty bands) on 4 vCPUs (AMD EPYC).", "Together these used 19 vCPU-minutes."]}}